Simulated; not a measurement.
{"formula": "MnTa4Se8", "space_group": "F-43m", "property": "magnetic ground state among collinear orders", "method": {"name": "r²SCAN", "program": "dft", "known_error": "On insulators without a U in our tests, it told rightly whether a magnet has a net moment or is an antiferromagnet in 124 of 135, missed measured ordered moments by 0.4 μB on average, and gave an order to 9 of 22 that really have none. Its competing phases and elements may have used any of our builds. Put on one zero, their energies agreed within 0.13 meV per atom in nine of ten, but about one magnetic run in fifty ended in another state."}, "notes": ["The moments are spins alone, and a site's is that within a sphere whose radius is about 0.4 of its atom's shortest bond.", "The values with spin–orbit coupling rest on a further run, with no atom moved and the spins started along c. All the others leave it out."], "caution": "Some of these results are doubtful; see the notes after them.", "values": {"magnetic_order": "antiferromagnetic", "kind_of_order_is_decided_in_this_method": false, "net_moment_μB_per_formula_unit": 0.0, "site_moments_μB": {"Mn": [4.19, -4.19]}, "with_spin_orbit": {"sizes_of_spin_moments_μB": {"Mn": 4.19}}, "without_it_on_the_same_k_points": {"sizes_of_spin_moments_μB": {"Mn": 4.19}}, "list_of_orders": [{"order": "the ground state's order (spins opposed in 2/3 of the Mn–Mn pairs at 7.42 Å)", "energy_meV_per_magnetic_atom": -1.4}, {"order": "spins opposed in half of the Mn–Mn pairs at 7.42 Å", "energy_meV_per_magnetic_atom": -1.0}, {"order": "parallel spins", "energy_meV_per_magnetic_atom": 0}]}, "structure": {"cell": {"a": 10.492}, "sites": [["Mn", "4a", 0, 0, 0], ["Ta", "16e", 0.3961, 0.3961, 0.3961], ["Se", "16e", 0.1368, 0.1368, 0.1368], ["Se", "16e", 0.634, 0.634, 0.634]], "relaxed_in": "r²SCAN", "starting_structure": "a calculated one from the Alexandria database"}, "ground_state": {"method": "r²SCAN", "program": "dft", "energy_above_hull_meV_per_atom": 55}, "notes_on_the_results": {"notes": ["By their coarse meshes of k-points, the list's energies can be several meV off.", "The crystal lies 55 meV per atom above another structure of this formula, one built by analogy with a form of MnNb₄Se₈, in space group P6_3/mmc.", "The magnetic order is undecided, since the lowest states are too close to rank with confidence. One of them has a net moment of 5.0 μB per formula unit, and the values are for another. Spins are opposed in 2/3 of the Mn–Mn pairs at 7.42 Å and in none at 10.49 Å. The spins form alternating (100) layers, 5.2 Å apart. With its spins parallel, the net moment is 5.00 μB per formula unit, which counts the spin outside the spheres too. The spins lie 7.4 Å or more apart and hardly couple, so they would be paramagnetic at all but the lowest temperatures.", "This is the lowest state found from three collinear starts. The list's distances and energies, per Mn, are from rougher runs with fewer k-points, on the structure relaxed from parallel spins. With the full k-points, and relaxed only where that promised a gain, this state lies 0.8 meV per Mn below parallel spins. Relaxing this order promised next to no gain, so its structure is the one to which the parallel start relaxed. In the rougher runs, an opposed order at −1.0 meV per Mn has a gap in r²SCAN that is 0.06 eV wider than parallel spins'.", "Without a U, the gap in r²SCAN of a compound with moments on an open d shell can be several times too narrow."]}}